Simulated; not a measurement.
{"film": "organosilicate glass (SiCOH) with one methyl group to three Si", "guest": "Mo", "charge": "0", "method": "Plane-wave PAW DFT in our DFT code, at Γ, in fixed periodic cells with one added atom of the guest. Many starts were proposed by a learned potential, and r²SCAN found every structure here, with a cutoff of 330 eV, coarse grids and a held total spin. Energies are single points at those structures, with a free spin and the program's search for lower electronic states, in r²SCAN, r²SCAN+rVV10 and PBEsol at 570 eV, and in HSE06 and DD-PBE0 at 510 eV. (The cutoffs are smooth, and the program's warnings quote their upper ends, 10% higher.) Another method may prefer another site, spin or path than r²SCAN's. DD-PBE0 is PBE0 with 1/ε∞ of exact exchange, here 0.48. A full shell with a wide gap was tested for a magnetic state only in r²SCAN. There is no spin–orbit coupling, and no thermal or zero-point term. A cell's highest filled and lowest empty Kohn–Sham levels are given where they lie at the guest, shifted for its images, which can put them outside the gap.", "cells": "The film is modelled by 5 periodic cells, with no surface, which were chosen from 12 for a low energy and a wide gap. Each was built from chosen groups, with no dangling bond, by Wooten, Winer and Weaire's bond switching on our own rough springs, at a chosen 1.72 g/cm³, so its chemistry is assumed, and a deposited film has more defects. The learned potential PET-MAD-S 1.6 then relaxed each, with or without a brief anneal, and kept whichever of 60 or more local disturbances lowered it, and r²SCAN+rVV10 relaxed it to zero stress. This record uses 3 of them.", "check_against_measurements": "This film and charge haven't been checked. In the method's main check, which it missed, singly charged ions' barriers in SiO₂ and As₂Se₃ were about a quarter too low. Six looser comparisons were from 56% too low to 31% too high, and four disputed or doubtful measurements were missed by factors of 2 to 9.", "known_errors": "Cells' barriers scatter by a median 21% of their mean. A missed chain leaves a barrier too high, and a missed site too low. Searched twice as hard from another seed, 11 barriers under 2.8 eV moved by a mean of 7% (37% at worst). Higher ones are usually too high: 11 moved by a mean of 12% (39% at worst), mostly downwards. The RPA, at r²SCAN's structures, differed from 113 full shells' barriers by a mean of 4%, and VASP's r²SCAN from 14 barriers by 1%. In cells four times as large, 9 barriers at charge +1 moved by a mean of 1.4%, and 3 other saddles weren't found again. Real films have rarer and deeper traps, and other defects, than a few small cells do.", "film_alone": {"atoms_in_a_cell": {"Si": 30, "C": 10, "O": 55, "H": 30}, "density_g_per_cm3": 1.79, "r²SCAN_permittivity_at_Γ_as_a_median_of_three_cells": {"static": 3.27, "optical": 2.07}, "gap_at_Γ_eV": {"r²SCAN": 6.36, "r²SCAN+rVV10": 6.22, "PBEsol": 5.68, "HSE06": 7.25, "DD-PBE0": 10.12}}, "definitions": "A cell's barrier is the highest top on the lowest chain of hops found that takes the guest from its lowest site to a site at least 10 Å away, and counts from the lowest site. The search, in r²SCAN, pulled the guest from the low sites in many directions, ran elastic bands between some of them, converged the saddles that mattered, and relaxed to both sides of each. The other methods were run only at the first site and r²SCAN's one or two highest tops, so they can miss their own highest. It's that atom's own barrier, with no field and no other defect. The charge is the whole cell's, and the barrier has no correction for its images. The film's strain energy is that of its atoms as they stand, with the guest taken away, over the untouched film. Its lasting change compares the last site with the first, each emptied and relaxed. Two of the film's atoms count as bonded up to 0.33 Å over their covalent radii's sum, unless both are Si, Ge, B or P and they share two or more N, O or C neighbours. A bond is listed as broken or made only if their distance also changes by over 0.5 Å, and a metal's contacts with metals, Si or Ge aren't listed.", "this_charge's_mean_energy_over_the_stablest_at_mid-gap_eV": {"r²SCAN": 0.36, "HSE06": 0.73}, "methods_spread_percent_of_r²SCAN's": 4, "methods_agree_on_the_cells'_order": false, "rates": {"about": "log₁₀ of the rate a second of such a move, from each method's mean barrier, with an assumed prefactor of 10¹³ a second, no field, and the film and the charge unchanged. An error of 0.2 eV is 1.5 powers of ten at 400 °C.", "100 °C": {"r²SCAN": -18.5, "r²SCAN+rVV10": -18.6, "PBEsol": -18.5, "HSE06": -18.5, "DD-PBE0": -19.8, "r²SCAN's_slowest_and_fastest_cells": [-22.0, -13.2]}, "400 °C": {"r²SCAN": -4.4, "r²SCAN+rVV10": -4.5, "PBEsol": -4.4, "HSE06": -4.4, "DD-PBE0": -5.2, "r²SCAN's_slowest_and_fastest_cells": [-6.4, -1.5]}}, "by_cell": {"cell 1": {"search": "11 paths that a learned potential proposed, 138 pulls (8 of them drawing together atoms of the film that had lost a bond) and 10 bands met 121 sites and 19 converged saddles, in 9,177 force calls, of which the last 3,653 gained little or nothing.", "r²SCAN": {"lowest_site": {"film's_bonds_changed": {"broken": {"C–H": 1}}, "neighbours_Å": "H 1.73, C 2.20, O 2.62, O 2.66", "guest's_Bader_charge_e": 1.01, "cell's_moment_μB": 4.0, "guest's_Hirshfeld_moment_μB": 3.63, "highest_filled_level": {"over_the_film's_valence_edge_eV": 3.23, "share_on_the_guest": 0.79}, "film's_strain_energy_eV": 5.15, "atoms_within_3.6_Å_of_the_guest_xyz": "H 0.97 -1.40 0.29; C 1.50 1.10 -1.17; O -1.67 1.91 -0.62; H 1.62 2.00 -0.55; O -1.78 -0.96 1.73; H 2.44 0.55 -1.13; H -2.12 -1.54 -1.25; H -3.03 -0.04 -1.07; O -0.72 2.68 1.66; C -3.03 -1.10 -0.83; Si -2.09 2.62 0.80; Si 1.10 1.59 -2.87; O 0.23 -0.89 3.41; O -0.51 1.91 -3.00"}, "highest_top": {"distance_from_the_lowest_site_Å": 9.7, "film's_bonds_changed_since_then": {"made": {"C–H": 1}}, "neighbours_Å": "H 2.07, O 2.28, O 2.65", "guest's_Bader_charge_e": 0.35, "cell's_moment_μB": 4.0, "guest's_Hirshfeld_moment_μB": 3.76, "highest_filled_level": {"over_the_film's_valence_edge_eV": 5.42, "share_on_the_guest": 0.46}, "film's_strain_energy_eV": 0.36, "atoms_within_3.6_Å_of_the_guest_xyz": "H -0.86 -0.43 1.84; O -0.32 0.54 -2.19; O 2.12 -0.35 1.54; C -0.29 -0.26 2.82; Si 1.41 0.46 2.78; O -0.90 2.86 -0.97; Si -0.90 2.11 -2.37; Si 0.56 -0.29 -3.36; H -2.69 -1.61 -1.40; O -0.86 2.94 1.65; H -3.19 1.41 -0.27; H -0.26 -1.25 3.27; O 1.45 2.05 2.49; Si 3.48 -0.20 0.67; H -0.97 0.36 3.40; O 3.36 -0.95 -0.75"}, "hops": [{"top_eV": 0.8, "neighbours_at_the_top_Å": "none (the nearest is H at 2.83)", "next_site_eV": 0.13, "neighbours_there_Å": "H 1.73, C 2.16, H 2.42, O 2.50", "guest_moves_Å": 7.4, "film's_largest_move_Å": 3.3, "lesser_sites_passed": 10}, {"top_eV": 0.36, "neighbours_at_the_top_Å": "H 1.71, C 2.22, O 2.58", "next_site_eV": 0.13, "neighbours_there_Å": "H 1.73, C 2.21, O 2.50, O 2.76", "guest_moves_Å": 1.9, "film's_largest_move_Å": 1.5, "lesser_sites_passed": 1}, {"top_eV": 1.94, "neighbours_at_the_top_Å": "H 2.07, O 2.28, O 2.65", "next_site_eV": 1.55, "neighbours_there_Å": "O 2.23, O 2.26", "guest_moves_Å": 1.1, "film's_largest_move_Å": 2.5}], "film's_bonds_changed_at_the_end": {"made": {"C–H": 1}}, "lasting_change_in_the_film_eV": 0.0}}, "cell 2": {"search": "144 pulls and 3 bands met 107 sites and 6 converged saddles, in 5,952 force calls, of which the last 4,157 gained little or nothing.", "r²SCAN": {"lowest_site": {"film's_bonds_changed": {"broken": {"C–H": 1}}, "neighbours_Å": "H 1.72, C 2.19, O 2.52, O 2.66", "guest's_Bader_charge_e": 0.98, "cell's_moment_μB": 4.0, "guest's_Hirshfeld_moment_μB": 3.64, "highest_filled_level": {"over_the_film's_valence_edge_eV": 3.26, "share_on_the_guest": 0.77}, "film's_strain_energy_eV": 5.04, "atoms_within_3.6_Å_of_the_guest_xyz": "H 0.27 1.38 0.99; C 2.01 -0.67 0.54; O -2.29 0.66 -0.81; O -1.27 -1.56 -1.74; H 2.70 -0.01 -0.01; H 2.16 -0.46 1.60; Si -2.32 -0.35 -2.10; H -1.81 2.09 1.80; O -0.74 -2.74 1.86; Si 2.45 -2.39 0.16; O -2.89 -1.75 0.70"}, "highest_top": {"distance_from_the_lowest_site_Å": 6.6, "film's_bonds_changed_since_then": {"made": {"C–H": 1}}, "neighbours_Å": "H 2.01, O 2.60, Si 2.69", "guest's_Bader_charge_e": 0.58, "cell's_moment_μB": 4.0, "guest's_Hirshfeld_moment_μB": 3.78, "highest_filled_level": {"over_the_film's_valence_edge_eV": 3.46, "share_on_the_guest": 0.39}, "lowest_empty_level": {"over_the_film's_valence_edge_eV": 5.11, "share_on_the_guest": 0.44}, "film's_strain_energy_eV": 2.54, "atoms_within_3.6_Å_of_the_guest_xyz": "H 1.81 -0.25 -0.85; C 2.05 0.69 -1.42; O -2.16 0.36 1.40; H 2.17 -0.51 1.48; Si -0.80 0.84 2.42; O -0.07 2.66 -1.16; Si 1.54 2.44 -1.00; O -0.31 -2.55 1.69; H 1.89 0.47 -2.47; O 0.64 1.74 2.64; H 0.35 -1.17 -3.14; Si 0.46 -1.70 2.88; C 2.15 -1.19 2.33; O 1.96 2.73 0.52; H 3.12 0.71 -1.22; O -0.51 -0.50 3.36; H -0.98 -0.02 -3.34"}, "hops": [{"top_eV": 1.94, "neighbours_at_the_top_Å": "H 2.01, H 2.06, O 2.47, O 2.79", "next_site_eV": 1.74, "neighbours_there_Å": "H 2.03, H 2.04, O 2.35", "guest_moves_Å": 0.3, "film's_largest_move_Å": 2.6, "lesser_sites_passed": 1}, {"top_eV": 1.0, "neighbours_at_the_top_Å": "H 2.33", "next_site_eV": 0.69, "neighbours_there_Å": "none (the nearest is H at 2.80)", "guest_moves_Å": 3.5, "film's_largest_move_Å": 0.9}, {"top_eV": 1.87, "top_is": "the highest point of a pull or a band, as no saddle converged", "neighbours_at_the_top_Å": "H 2.23, H 2.34, O 2.41", "next_site_eV": 1.53, "neighbours_there_Å": "O 2.10, H 2.12, H 2.26", "guest_moves_Å": 2.8, "film's_largest_move_Å": 1.6, "lesser_sites_passed": 2}, {"top_eV": 2.46, "top_is": "the highest point of a pull or a band, as no saddle converged", "neighbours_at_the_top_Å": "H 2.01, O 2.60, Si 2.69", "next_site_eV": 0.04, "neighbours_there_Å": "O 1.96, O 2.38, Si 2.51, O 2.63", "guest_moves_Å": 3.3, "film's_largest_move_Å": 2.9, "lesser_sites_passed": 1}, {"top_eV": 0.62, "neighbours_at_the_top_Å": "O 1.95, Si 2.52", "next_site_eV": 0.38, "neighbours_there_Å": "O 1.98, O 2.43, Si 2.49, O 2.69", "guest_moves_Å": 1.9, "film's_largest_move_Å": 2.5, "lesser_sites_passed": 2}, {"top_eV": 1.47, "neighbours_at_the_top_Å": "O 2.01, O 2.34, Si 2.48, O 2.66", "next_site_eV": 1.34, "neighbours_there_Å": "O 2.03, O 2.29, O 2.38, Si 2.47", "guest_moves_Å": 2.0, "film's_largest_move_Å": 1.0}], "film's_bonds_changed_at_the_end": {"broken": {"Si–O": 1}, "made": {"C–H": 1}}, "lasting_change_in_the_film_eV": 0.0}}, "cell 3": {"search": "5 paths that a learned potential proposed, 177 pulls (6 of them drawing together atoms of the film that had lost a bond) and 9 bands met 135 sites and 17 converged saddles, in 10,234 force calls, of which the last 3,683 gained little or nothing.", "r²SCAN": {"lowest_site": {"film's_bonds_changed": {"broken": {"C–H": 1}}, "neighbours_Å": "H 1.72, C 2.15, O 2.44", "guest's_Bader_charge_e": 0.99, "cell's_moment_μB": 4.0, "guest's_Hirshfeld_moment_μB": 3.58, "highest_filled_level": {"over_the_film's_valence_edge_eV": 3.36, "share_on_the_guest": 0.72}, "film's_strain_energy_eV": 5.08, "atoms_within_3.6_Å_of_the_guest_xyz": "H -1.47 -0.88 -0.09; C -0.81 1.97 0.26; O 1.42 -1.82 -0.78; H -0.25 2.42 1.09; H -0.56 2.53 -0.65; O 2.62 0.44 -1.04; H -1.76 0.57 -2.33; Si 2.23 -0.90 -1.87; O 1.22 -0.51 -3.06; H 1.83 -1.02 2.68; Si -2.56 2.19 0.63; O 0.41 -3.21 1.17; O 1.89 2.06 2.06; Si 1.31 -3.34 -0.16"}, "highest_top": {"distance_from_the_lowest_site_Å": 10.0, "film's_bonds_changed_since_then": "none", "neighbours_Å": "H 1.73, O 2.75", "guest's_Bader_charge_e": 0.51, "cell's_moment_μB": 4.0, "guest's_Hirshfeld_moment_μB": 4.61, "highest_filled_level": {"over_the_film's_valence_edge_eV": 3.73, "share_on_the_guest": 0.75}, "film's_strain_energy_eV": 4.56, "atoms_within_3.6_Å_of_the_guest_xyz": "H 0.85 -0.37 -1.46; H -0.94 2.23 -0.53; O -2.66 0.09 0.70; O -1.12 0.83 2.69; Si -2.41 -0.11 2.33; H -1.18 -2.24 2.24; C -1.35 3.05 -1.15"}, "hops": [{"top_eV": 0.45, "neighbours_at_the_top_Å": "H 1.69, C 2.15, O 2.33, O 2.34", "next_site_eV": 0.24, "neighbours_there_Å": "H 1.73, C 2.16, O 2.29, O 2.40", "guest_moves_Å": 2.6, "film's_largest_move_Å": 3.7, "lesser_sites_passed": 1}, {"top_eV": 1.19, "next_site_eV": 0.59, "neighbours_there_Å": "H 1.81, O 2.23, O 2.27, C 2.34, O 2.71", "guest_moves_Å": 1.8, "film's_largest_move_Å": 3.7}, {"top_eV": 2.46, "neighbours_at_the_top_Å": "H 1.76, O 2.37", "next_site_eV": 2.27, "neighbours_there_Å": "H 1.76, O 2.47", "guest_moves_Å": 2.3, "film's_largest_move_Å": 1.8, "lesser_sites_passed": 1}, {"top_eV": 2.49, "neighbours_at_the_top_Å": "H 1.73", "next_site_eV": 2.21, "neighbours_there_Å": "H 1.75, O 2.46", "guest_moves_Å": 2.3, "film's_largest_move_Å": 0.5}, {"neighbours_at_the_top_Å": "H 1.73, O 2.75", "next_site_eV": 2.33, "neighbours_there_Å": "H 1.74, O 2.50", "guest_moves_Å": 3.3, "film's_largest_move_Å": 3.9}], "film's_bonds_changed_at_the_end": "none", "lasting_change_in_the_film_eV": 3.1}}}, "doubts": ["Some of these results are doubtful; see the notes after them."], "notes_on_the_results": {"doubts": ["The highest top in cell 2 is the highest point of a pull or a band, as no saddle converged, so it's rough, and more often too high than too low.", "In cell 3 the guest leaves the film damaged, so a lower way probably exists, which may be a collective one."]}, "run_times": ["further relaxations at one charge, in r²SCAN at the searches' cutoff, in our DFT code, 3 runs (126 atoms): 3,299 to 9,400 s each on 16 vCPUs (AMD EPYC 9755, Intel Xeon).", "a stretch of the search for hops, in r²SCAN at the searches' cutoff, in our DFT code, 7 runs (126 atoms): 3,628 to 9,330 s each on 16 vCPUs (AMD EPYC, Intel Xeon, Intel Xeon 6975P-C).", "searches for saddles and their ends with a learned potential, and not DFT, 4 runs (126 atoms): 450 to 889 s each on one shared H100.", "saddles from proposed paths, in r²SCAN at the searches' cutoff, in our DFT code, 2 runs (126 atoms): 13,025 to 29,793 s each on 16 vCPUs (Intel Xeon).", "a stretch of the search for hops, in r²SCAN at the searches' cutoff, in our DFT code, 2 runs (126 atoms): 783 to 971 s each on one H100.", "single points in r²SCAN, with the search for lower states, in our DFT code, 9 runs (125 to 126 atoms): 225 to 1,221 s each on 8 vCPUs (AMD EPYC, AMD EPYC 9755, Intel Xeon).", "single points in r²SCAN, then r²SCAN+rVV10, then PBEsol, with the search for lower states, in our DFT code, 7 runs (126 atoms): 263 to 527 s each on 8 vCPUs (AMD EPYC, Intel Xeon).", "single points in HSE06, then DD-PBE0, with the search for lower states, in our DFT code, 5 runs (126 atoms): 35 to 59 s each on one H100.", "relaxations of the film with the guest taken out, in r²SCAN at the searches' cutoff, in our DFT code, 3 runs (125 atoms): 220 to 1,801 s each on 4 vCPUs (AMD EPYC, Intel Xeon).", "single points in HSE06, then DD-PBE0, with the search for lower states, in our DFT code, 2 runs (126 atoms): 1,096 to 1,310 s each on 16 vCPUs (Intel Xeon)."]}